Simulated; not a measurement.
{"formula": "Rb2HgSeBr6", "space_group": "I4/mmm", "property": "refractive index and optical absorption", "method": {"name": "r²SCAN+rVV10 by independent particles, moved to HSE06's gap, without excitons, local fields, phonons or spin–orbit coupling", "program": "dft", "known_error": "In our tests on 54 crystals with direct gaps over 1.2 eV, it missed the refractive index measured below the gap by 3% on average, while Abbe numbers were about a quarter too high, and absorption near the edge was often only half the measured."}, "notes": ["Local fields, which are strong in a molecule or a molecular ion, would lower the index most along its bonds, and can halve the birefringence. If p, d or f levels of Hg form a band edge, spin–orbit coupling mixes them, which can shrink the spread between polarisations.", "The onsets share the error of HSE06's gap. In our tests on 150 semiconductors to which it gave 1 to 4 eV, HSE06 missed the measured gap by 0.3 eV on average, and was up to about 1 eV too narrow in ionic ones.", "Coordinates of k are in the reciprocal axes of the conventional cell.", "The remaining notes are on the crystal's structure and ground state.", "The gap of a halide in r²SCAN+rVV10 is typically 25 to 35% too narrow, by our tests."], "values": {"refractive_index_at_long_wavelengths": 2.43, "electronic_permittivity": 5.92, "refractive_index_at_589_nm": 3.15, "refractive_index_at_589_nm_by_polarisation": {"across c": 2.92, "along c": 3.61}, "birefringence_at_long_wavelengths": 0.124, "birefringence_at_589_nm": 0.69, "abbe_number": null, "onset_of_direct_absorption_at_1_per_μm_eV": 1.87, "onset_above_band_gap_eV": 0.09, "onset_of_direct_absorption_at_10_per_μm_eV": 1.95, "direct_absorption_at_589_nm_per_μm": 16, "efficiency_of_an_ideal_solar_cell_0.5_μm_thick_by_direct_absorption_percent": 24.0}, "structure": {"cell": {"a": 7.853, "c": 11.351}, "sites": [["Rb", "4d", 0, 0.5, 0.25], ["Hg", "2a", 0, 0, 0], ["Se", "2b", 0, 0, 0.5], ["Br", "4e", 0, 0, 0.2204], ["Br", "8h", 0.268, 0.268, 0]], "relaxed_in": "r²SCAN+rVV10", "starting_structure": "a calculated one from the Alexandria database"}, "ground_state": {"method": "r²SCAN+rVV10", "program": "dft", "energy_above_hull_meV_per_atom": 77, "magnetic_order": "none"}, "notes_on_the_results": {"notes": ["Every transition is moved up by 0.64 eV, which makes the least direct gap 1.87 eV, as in HSE06. The band gap in HSE06 is 1.78 eV, and without phonons nothing is absorbed between the two.", "The transition across r²SCAN+rVV10's least direct gap, at a point near k = (0.57, 0, 0), is allowed: its Kane energy 2|p|²/m is 2.72 eV, as a mean over polarisations (0.00 across c and 8.2 along c).", "Some polarisation reaches 1 per μm at 1.87 eV, and at 2.21 eV all of them do, a spread of 0.34 eV. By axis, it is first reached at 2.21 eV across c and 1.87 eV along c.", "Up to 9 eV, the mean ε₂, smoothed by 0.1 eV, has peaks of 5.9 at 2.5 eV, 9.9 at 3.8 eV and 4.5 at 8.5 eV.", "Light of 589 nm lies above the direct gap, so the index there is the real part of a complex one, which we haven't tested and which can change fast with the wavelength. The mean index doesn't rise from 656 nm to 486, where it is 3.38 and 2.50, so it has no Abbe number.", "The mean indices, the absorption, its onsets and the efficiency are from n and k averaged over the three principal polarisations, whose permittivities are the eigenvalues of the complex tensor. The electronic permittivity is the mean of those eigenvalues in the static limit, and so needn't be the mean index squared. At 589 nm the three polarisations have indices of 2.92, 2.92 and 3.61, and coefficients 4πk/λ of 0.36, 0.36 and 48 per μm. Where the polarisations differ much, a real film or powder can be far from their mean, depending on its grains' size and orientation.", "Sunlight (AM1.5G) offers 20.2 mA/cm² above the band gap of 1.78 eV, of which a film 500 nm thick on a mirror, with no reflection at its front, absorbs 17.6 by direct transitions. With only the radiative loss of a perfect absorber with that gap, a film's efficiency would be 24.0%."]}, "run_times": {"this_property": ["HSE06 single point with band energies (10 atoms, 75 k-points, bands at 6 k-points): 40 s on 16 vCPUs (Intel Xeon).", "r²SCAN+rVV10 single point with independent-particle optics (10 atoms, 75 k-points, 108 bands, k·p interpolation between the k-points): 56 s on 4 vCPUs (Intel Xeon).", "r²SCAN+rVV10 single point with independent-particle optics (10 atoms, 75 k-points, 1 k-point for the optics, 18 empty bands): 38 s on 4 vCPUs (Intel Xeon).", "Together these used 17 vCPU-minutes."]}}